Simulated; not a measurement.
{"formula": "Sr5Ca3Mn5Ti3O24", "space_group": "P1", "property": "refractive index and optical absorption", "method": {"name": "r²SCAN+U by independent particles, moved to HSE06's gap, without excitons, local fields, phonons or spin–orbit coupling", "program": "dft", "known_error": "We have no test on magnets, and in our tests on 54 other crystals with direct gaps over 1.2 eV, it missed the refractive index measured below the gap by 3% on average."}, "notes": ["The onsets share the error of HSE06's gap. In our tests on 44 magnetic insulators of 3d metals, HSE06 missed the measured gap, mostly an edge of absorption, by 0.7 eV on average, and was usually too wide.", "The remaining notes are on the crystal's structure and ground state.", "In our tests on oxides, the gap in r²SCAN with a U missed measured ones by 0.5 eV on average, and was about as often too wide as too narrow.", "r²SCAN+U can choose the wrong magnetic order, or give one to a crystal that really has none."], "caution": "Some of these results are doubtful; see the notes after them.", "values": {"refractive_index_at_long_wavelengths": 2.44, "electronic_permittivity": 5.94, "refractive_index_at_589_nm": 2.69, "refractive_index_at_589_nm_by_polarisation": {"nearly perpendicular to the bc plane": 2.63, "nearly perpendicular to the ab plane": 2.71, "at 5° from b": 2.72}, "birefringence_at_long_wavelengths": 0.029, "birefringence_at_589_nm": 0.09, "abbe_number": null, "onset_of_direct_absorption_at_1_per_μm_eV": 2.36, "onset_above_band_gap_eV": 0.28, "onset_of_direct_absorption_at_10_per_μm_eV": 2.8, "direct_absorption_at_589_nm_per_μm": 0, "efficiency_of_an_ideal_solar_cell_0.5_μm_thick_by_direct_absorption_percent": 14.2}, "structure": {"cell": {"a": 7.633, "b": 7.629, "c": 7.619, "alpha": 90.01, "beta": 89.99, "gamma": 90.19}, "sites": [["Sr", "1a", 0, 0, 0], ["Sr", "1a", -0.0052, -0.0101, 0.4969], ["Sr", "1a", 0.5109, -0.0026, -0.0007], ["Sr", "1a", 0.5, 0.4883, 0.4956], ["Sr", "1a", 0.5039, 0.9877, 0.4962], ["Ca", "1a", 0.5201, 0.4971, -0.0005], ["Ca", "1a", 0.9987, 0.4986, 0.0002], ["Ca", "1a", 0.9897, 0.48, 0.4962], ["Mn", "1a", 0.25, 0.2456, 0.2479], ["Mn", "1a", 0.7528, 0.2455, 0.749], ["Mn", "1a", 0.7536, 0.7399, 0.2468], ["Mn", "1a", 0.7538, 0.7399, 0.749], ["Mn", "1a", 0.7528, 0.2453, 0.247], ["Ti", "1a", 0.2501, 0.2464, 0.7494], ["Ti", "1a", 0.25, 0.7383, 0.2471], ["Ti", "1a", 0.2501, 0.739, 0.7489], ["O", "1a", -0.0038, 0.2278, 0.7277], ["O", "1a", -0.0018, 0.7584, 0.7699], ["O", "1a", -0.0018, 0.752, 0.2258], ["O", "1a", 0, 0.2329, 0.2726], ["O", "1a", 0.2723, 0.2154, 0.4935], ["O", "1a", 0.2311, 0.4887, 0.2846], ["O", "1a", 0.241, 0.7702, 0.497], ["O", "1a", 0.226, 0.4923, 0.7104], ["O", "1a", 0.262, -0.0026, 0.2182], ["O", "1a", 0.2266, 0.2798, 0.002], ["O", "1a", 0.2702, 0.7, 0.998], ["O", "1a", 0.2664, 0.9938, 0.776], ["O", "1a", 0.5028, 0.2663, 0.2209], ["O", "1a", 0.5067, 0.269, 0.7719], ["O", "1a", 0.5083, 0.7273, 0.261], ["O", "1a", 0.5085, 0.7216, 0.7342], ["O", "1a", 0.7751, 0.2363, 0.9985], ["O", "1a", 0.7309, 0.7486, 0.9979], ["O", "1a", 0.7398, 0.9936, 0.2591], ["O", "1a", 0.734, 0.9933, 0.7363], ["O", "1a", 0.734, 0.2597, 0.4974], ["O", "1a", 0.7808, 0.4928, 0.7656], ["O", "1a", 0.773, 0.4927, 0.2291], ["O", "1a", 0.7773, 0.7221, 0.4973]], "relaxed_in": "r²SCAN+U (U = 1.7 eV on Mn and 1.4 eV on Ti)", "starting_structure": "a calculated one from the Materials Project"}, "ground_state": {"method": "r²SCAN+U", "program": "dft", "energy_above_hull_meV_per_atom": 30, "magnetic_order": "ferrimagnetic", "kind_of_order_is_decided_in_this_method": false}, "notes_on_the_results": {"notes": ["Every transition is moved up by 1.04 eV, which makes the least direct gap 2.08 eV, as in HSE06. That is also its band gap.", "The transition across r²SCAN+U's least direct gap, at Γ, is forbidden or nearly so: its Kane energy 2|p|²/m is under 0.01 eV. The first transition at that point whose mean Kane energy is 1 eV or more lies 0.30 eV higher.", "Some polarisation reaches 1 per μm at 2.32 eV, and at 2.51 eV all of them do, a spread of 0.19 eV. The first polarisation lies along b and the last along a, 87° apart.", "Up to 9 eV, the mean ε₂, smoothed by 0.1 eV, has peaks of 4.6 at 3.2 eV and 7.3 at 5.1 eV.", "The mean index rises by 0.3037 from 656 to 486 nm, for an Abbe number of 5.6, which doesn't count, since the crystal absorbs at or near those wavelengths.", "Sunlight (AM1.5G) offers 12.9 mA/cm² above the band gap of 2.08 eV, of which a film 500 nm thick on a mirror, with no reflection at its front, absorbs 8.7. With only the radiative loss of a perfect absorber with that gap, a film's efficiency would be 14.2%. That is as uncertain as the absorption near the edge.", "The shift exceeds the gap that it corrects, so the strength of the absorption near the edge is uncertain. Where that absorption is strong, the index is uncertain too, even at long wavelengths. In a magnet one shift for all transitions is crude, and those within an ion's own shell, which colour many such crystals, are missing.", "The remaining notes are on the crystal's structure and ground state.", "The magnetic order is undecided, since the lowest states are too close to rank with confidence.", "In rougher runs, whose k-points may differ, another magnetic order lies only 1.7 meV per Mn above the one that is given, and has a gap in r²SCAN+U that is about 0.3 eV narrower."]}, "run_times": {"this_property": ["HSE06 single point (40 atoms, 16 k-points, spin-polarised): 2.4 min on 16 vCPUs (Intel Xeon).", "r²SCAN+U single point with independent-particle optics (40 atoms, 96 k-points, 48-point k-mesh for the optics, 352 bands, k·p interpolation between the k-points, spin-polarised): 6.8 min on 16 vCPUs (Intel Xeon).", "r²SCAN+U single point with independent-particle optics (40 atoms, 96 k-points, 1 k-point for the optics, 129 empty bands, spin-polarised): 7.0 min on 16 vCPUs (Intel Xeon).", "Together these used 4.3 vCPU-hours."]}}